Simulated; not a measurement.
{"formula": "Nb2PtSe4S2", "space_group": "C2/m", "property": "electric field gradients and quadrupole couplings", "method": {"name": "r²SCAN+rVV10", "program": "dft", "known_error": "In our tests on 74 crystals, 83 quadrupole couplings of various elements lay typically 10% from the measured ones, and within 25% four times in five, though small ones can be far off."}, "notes": ["The gradients are for atoms at rest. Vzz is the tensor's principal value of largest size. A coupling is the size of eQVzz/h, for the isotope's tabulated quadrupole moment Q (Stone, IAEA, INDC(NDS)-0833, 2021). A site's number counts its element's sites in the structure's order.", "Spin–orbit coupling is left out, which can move the gradients at and beside Pt. In our tests it moved some heavy elements' by next to nothing, and Bi's in Bi₂Se₃ by over half."], "caution": "Some of these results are doubtful; see the notes after them.", "structure": {"cell": {"a": 12.566, "b": 3.359, "c": 10.301, "beta": 117.26}, "sites": [["Pt", "2a", 0, 0, 0], ["Nb", "4i", 0.3169, 0, 0.7035], ["Se", "4i", 0.0069, 0, 0.2419], ["Se", "4i", 0.2191, 0, 0.1268], ["S", "4i", 0.3311, 0, 0.4587]], "relaxed_in": "r²SCAN+rVV10", "starting_structure": "a calculated one from the Open Quantum Materials Database"}, "values": {"sites": {"Pt": {"Vzz_1e21_V_per_m2": null}, "Nb": {"Vzz_1e21_V_per_m2": 4.14, "asymmetry": 0.65, "Vzz_axis": "at 44° to its shortest bond (to S)", "isotope": "93Nb", "quadrupole_coupling_size_MHz": 32.1, "highest_NQR_line_MHz": 5.16}, "Se1": {"Vzz_1e21_V_per_m2": 13.6, "asymmetry": 0.98}, "Se2": {"Vzz_1e21_V_per_m2": 13.1, "asymmetry": 0.01}, "S": {"Vzz_1e21_V_per_m2": -1.15, "asymmetry": 0.95, "isotope": "33S", "quadrupole_coupling_size_MHz": 1.93, "highest_NQR_line_MHz": 1.1}}}, "ground_state": {"method": "r²SCAN+rVV10", "program": "dft", "energy_above_hull_meV_per_atom": 30, "magnetic_order": "none"}, "notes_on_the_results": {"notes": ["In 10²¹ V/m², Vzz comes out as +7.08 (asymmetry 0.17) at Pt. That isn't given as a value, since it's what is left of large parts that cancel, on which our codes have disagreed.", "By Löwdin's projections, Nb's d orbitals hold 3.96 electrons, and dxy + dx²−y² − (dxz + dyz)/2 − dz² is +0.09, with z along the axis of Vzz. These counts move charge from anions to cations, so they compare only between sites with like neighbours, and to about 0.03 electron. A positive imbalance makes Vzz more positive, but uneven p orbitals, which aren't counted, often outweigh it.", "At Se1, Se2 and S, a coarser mesh of k-points may change the gradient by up to a quarter, or by 0.04 × 10²¹ V/m² where it is small.", "Where the asymmetry is near 1, Vzz's sign and axis say little."]}, "run_times": {"this_property": ["r²SCAN+rVV10 single point with electric field gradients, 2 runs (9 atoms): 32 s (2,100 k-points) and 39 s (1,152 k-points) on 16 vCPUs.", "r²SCAN+rVV10 single point (9 atoms, 480 k-points): 16 s on 16 vCPUs (AMD EPYC).", "Together these used 23 vCPU-minutes."]}}